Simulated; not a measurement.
{"formula": "Cd3ZnS4", "space_group": "P-43m", "property": "point defect", "of": {"defect": "S on Zn's site"}, "method": {"name": "r²SCAN supercell at one k-point, searched from several starting structures in PBEsol, corrected for its size, and set against HSE06's band edges", "program": "VASP 6.6.1, with our DFT code for the band edges and the permittivity, and pydefect 0.10.1 for the correction", "known_error": "This sort of defect wasn't checked systematically, but donors' levels deeper than 0.1 eV were 0.4 eV from measured ones on average, and anion vacancies' 0.6 eV; formation energies were 0.5 eV off for Schottky and Frenkel pairs, nearly all in halides, and a like calculation of neutral oxygen vacancies was 0.8 eV off."}, "notes": ["The remaining notes are on the crystal's structure and ground state.", "The gap in r²SCAN is typically 20 to 30% too narrow, by our tests."], "caution": "Some of these results are doubtful; see the notes after them.", "structure": {"cell": {"a": 5.753}, "sites": [["Cd", "3c", 0, 0.5, 0.5], ["Zn", "1a", 0, 0, 0], ["S", "4e", 0.2365, 0.2365, 0.2365]], "relaxed_in": "r²SCAN", "starting_structure": "a calculated one from the Materials Project"}, "values": {"host_band_gap_eV": 2.33, "stable_charges": [2, 1, 0, -1, -2], "transition_levels": [{"charges": "+2/+1", "above_valence_band_eV": 0.21, "below_conduction_band_eV": 2.13}, {"charges": "+1/0", "above_valence_band_eV": 0.85, "below_conduction_band_eV": 1.48}, {"charges": "0/-1", "above_valence_band_eV": 1.71, "below_conduction_band_eV": 0.62}, {"charges": "-1/-2", "above_valence_band_eV": 2.09, "below_conduction_band_eV": 0.24}], "formation_energy_with_fermi_level_at_valence_band_top_eV": {"+3": 1.46, "+2": 1.16, "+1": 1.36, "0": 2.21, "-1": 3.92, "-2": 6.0}, "formation_energy_with_fermi_level_in_mid_gap_eV": 2.21, "growth_for_these_energies": {"favours_the_defect": "most", "chemical_potentials_from_elements_at_0_K_eV": {"S": 0.0, "Zn": -1.96}, "in_equilibrium_with": ["the phases into which the crystal would decompose, in its place", "elemental S", "solid ZnS from the Materials Project"]}, "opposite_growth": {"chemical_potentials_from_elements_at_0_K_eV": {"S": -1.62, "Zn": -0.34}, "in_equilibrium_with": ["the phases into which the crystal would decompose, in its place", "elemental Cd", "solid CdS from the Materials Project", "solid ZnS from the Materials Project"], "adds_to_formation_energy_eV": 3.24}, "unpaired_electrons": {"+2": 0, "+1": 1, "0": 0, "-1": 1, "-2": 0}, "capture_of_a_carrier": {"charge_before": 1, "captures": "electron", "zero_phonon_line_eV": 1.48, "relaxation_energy_eV": 0.55, "mean_phonon_energy_meV": 23, "huang_rhys_factor": null, "classical_barrier_to_nonradiative_capture_eV": 0.4, "emission_peak_if_radiative_eV": 0.93, "emission_width_at_300_K_eV": 0.41}}, "ground_state": {"method": "r²SCAN", "program": "our DFT code", "energy_above_hull_meV_per_atom": 13, "magnetic_order": "none"}, "notes_on_the_results": {"notes": ["Charges from +4 to −2 were calculated, in a supercell of 48 atoms whose images lie 10.0 Å apart. There, at one mean-value k-point, away from Γ, VASP relaxed 25 defect structures with PBEsol, and then, with r²SCAN, the best at each charge that the defect held. A relaxation stops, often at its first step in the second functional, once it is predicted to gain under 4 meV more in the first or 8 meV in the second, and that gain is counted. One that runs out of steps may have up to 50 meV left. The size correction (after Kumagai and Oba) uses a static permittivity of 9.1.", "Aligned by the mean electrostatic potential, HSE06's valence-band top lies 0.40 eV below r²SCAN's, and its conduction-band bottom 0.20 eV above r²SCAN's, whose gap is 1.73 eV with the supercell's settings. Unless it is said below, a deep level stays put while those edges move, so its depth changes by that edge's shift.", "At a charge of +2, it has 3 S at 2.10 to 2.45 Å, where Zn had 4 S at 2.36 Å (of which 1 S is now 2.77 Å away). At a charge of +1, with one unpaired electron and 77% of the atoms' spin on three S, it has 2 S at 2.10 Å, where Zn had 4 S at 2.36 Å (of which 2 S are now 2.90 Å away), and lies 0.5 Å off the site. At a charge of 0, it has 3 S at 2.27 to 2.45 Å, where Zn had 4 S at 2.36 Å (of which 1 S is now 3.32 Å away), and lies 0.9 Å off the site. At a charge of −1, with one unpaired electron and 59% of the atoms' spin on one S, it has 1 S at 2.09 Å, where Zn had 4 S at 2.36 Å (of which 3 S are now 2.85 to 3.42 Å away), and lies 1.2 Å off the site, and one S atom has moved 0.7 Å away from the defect's site. At a charge of −2, it has 1 S at 2.12 Å and 1 Cd at 2.54 Å, where Zn had 4 S at 2.36 Å (of which 3 S are now 3.10 to 3.59 Å away), and lies 1.7 Å off the site, and one S atom has moved 1.3 Å away from the defect's site.", "These energies put the crystal 13 meV per atom above its competing phases of other formulas, which is within the functional's error, so it is taken as level with them, which narrows the chemical potentials' range or fixes them.", "At a charge of +1 the defect can capture an electron from the conduction-band bottom, which frees 1.48 eV. The atoms then move, by 9.8 amu^½ Å in mass-weighted distance, and give 0.55 eV to phonons, so the emission peaks at 0.93 eV. Of that relaxation, 0.13 eV is the correction for the cell's size, mostly for the ions' polarisation beyond it. The motion and its forces are only those within the cell. By the forces that set off that motion, the phonons' mean energy is 23 meV, and so the Huang–Rhys factor is 24. That makes the band 0.26 eV wide at half its height in the cold, and 0.41 eV at 300 K. The two states' parabolas cross 0.40 eV up, which is the classical barrier to capture without light. Any error in HSE06's gap passes into these energies. Stiff modes rule the phonons' mean energy, and far softer ones the atoms' motion, so that Huang–Rhys factor can't be trusted. In our tests in GaN, this method's emission peaks were 0.15 to 0.9 eV too low.", "That near the valence-band top, and at so high a charge, (+2/+1) may not lie in the gap at all, given the error of the correction for the cell's size. That near the conduction-band bottom, and at so high a charge, (−1/−2) may not lie in the gap at all, given the error of the correction for the cell's size.", "With the Fermi level at the valence-band top, the formation energy is 2.37 eV at a charge of +4. By these runs that charge is never stable, and in a larger cell the defect may not keep it.", "At a charge of +3, where it isn't stable, the last carriers may be the band's own, which only so small a cell holds near the defect. The size correction reaches 1.9 eV, so the energy at a charge of +3 is less sure. The level (+2/+1) lies inside r²SCAN's own valence band, and would leave the gap if it moved with that edge to HSE06's. Only the nearest neighbours are listed, so longer bonds may be left out."]}, "run_times": {"this_property": ["Our DFT code, r²SCAN single point (8 atoms, 54 k-points): 11 s on 4 vCPUs (Intel Xeon).", "Our DFT code, HSE06 single point (8 atoms, 54 k-points): 15 s on 16 vCPUs (AMD EPYC).", "Our DFT code, r²SCAN single point with band energies (8 atoms, 5×5×5 k-mesh, bands at 4 k-points): 6 s on 4 vCPUs (AMD EPYC).", "Our DFT code, r²SCAN DFPT Γ-point phonons, permittivity and Born charges with their ground state (8 atoms, 5×5×5 k-mesh, further k-points of its own for the field's response): 21 s on 16 vCPUs (AMD EPYC).", "pydefect, finite-size charge corrections, 27 runs: 2 to 3 s each on 4 vCPUs (AMD EPYC), summing to 56 s.", "Its runs, timed or not, include those on the perfect crystal, and any on an element, but not those behind its hull of competing phases."]}}